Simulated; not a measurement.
{"formula": "Ni2PdGe2", "space_group": "Pm", "property": "orbital make-up of the electronic states", "method": {"name": "r²SCAN, with Löwdin's projections of the states", "program": "our DFT code", "known_error": "In our tests on 61 crystals, our DFT code and VASP agreed within 0.05 eV on a centre and 1 point on a share nine times in ten, but another choice of orbitals often changes a share by 10 to 60% of itself, and typically moves a centre by 0.1 eV, or by 0.3 for an early metal's d and 0.7 for a metal's p."}, "notes": ["Our DFT code projects the states on free atoms' orbitals, made orthogonal by Löwdin's method, and our own script averages over energy, so counts and shares are approximate.", "A shell's centre is the mean energy of the middle 80% of its filled states, over all its element's atoms, and its marks are the means around their 10% and 90% points. Its count includes its share of the bonds, so a formally empty shell has one too.", "Energies are from the Fermi level, and states are counted down to −12 eV, or −17 for Ge 4s and Ge 4p. A shell may have gaps between its marks, so its centre is a mean and needn't be a level. Weight in a distant band can pull a mark far out, and the centre too.", "Densities of states are of both spins, and are converged to about 5%, except beside narrow peaks and in dips. Those at the Fermi level are averaged over about 0.1 eV, so beside a steep edge they take in its tail.", "The rest of the states lies in shells that aren't named, such as most elements' outer s, or in no orbital, as between the atoms. Most metals' empty p shells aren't projected on, so their neighbours' counts and shares take in part of that weight."], "values": {"filled_shells": {"Ni 3d": {"electrons_per_atom": 8.9, "centre_eV": -2.21, "lower_mark_eV": -4.1, "upper_mark_eV": -1.0}, "Pd 4d": {"electrons_per_atom": 9.3, "centre_eV": -3.8, "lower_mark_eV": -5.8, "upper_mark_eV": -1.7}, "Ge 4s": {"electrons_per_atom": 1.5, "centre_eV": -9.46, "lower_mark_eV": -11.7, "upper_mark_eV": -3.6}, "Ge 4p": {"electrons_per_atom": 2.9, "centre_eV": -4.37, "lower_mark_eV": -7.7, "upper_mark_eV": -1.3}}, "states_at_the_fermi_level_per_eV_per_atom": 0.43, "mean_states_per_eV_per_atom_in_ranges_from_the_fermi_level": {"−1.5 to 0 eV": 0.76, "−0.3 to 0 eV": 0.41, "0 to 0.3 eV": 0.4, "0 to 1.5 eV": 0.37}, "shares_at_the_fermi_level_percent": {"Ni 3d": 45, "Ge 4p": 30, "Pd 4d": 13, "Ge 4s": 5, "the rest": 6}, "states_at_the_fermi_level_per_eV_per_atom_of_its_element": {"Ni 3d": 0.48, "Pd 4d": 0.27, "Ge 4s": 0.057, "Ge 4p": 0.32}}, "structure": {"cell": {"a": 5.294, "b": 3.671, "c": 6.914, "beta": 95.2}, "sites": [["Ni", "1a", 0, 0, 0], ["Ni", "1a", 0.3352, 0, 0.6652], ["Ni", "1b", 0.0442, 0.5, 0.5023], ["Ni", "1b", 0.5279, 0.5, 0.4096], ["Pd", "1a", 0.5006, 0, 0.0631], ["Pd", "1b", 0.7134, 0.5, 0.799], ["Ge", "1a", 0.2182, 0, 0.3229], ["Ge", "1a", 0.7673, 0, 0.5658], ["Ge", "1b", 0.226, 0.5, 0.8557], ["Ge", "1b", 0.8246, 0.5, 0.1764]], "relaxed_in": "r²SCAN", "starting_structure": "a calculated one from the Alexandria database"}, "ground_state": {"method": "r²SCAN", "program": "our DFT code", "energy_above_hull_meV_per_atom": 92, "magnetic_order": "none"}, "notes_on_the_results": {"notes": ["Within 1.5 eV of the Fermi level the density of states, per eV and atom and averaged over about 0.1 eV, is highest (1.79) at the lower end of that range. Within 1.5 eV of the Fermi level it is lowest (0.30) at +0.65 eV."]}, "run_times": {"this_property": ["Our DFT code, r²SCAN single point with density of states (10 atoms, 350 k-points, 2,340-point k-mesh for the density of states): 2.8 min on 16 vCPUs (Intel Xeon)."]}}